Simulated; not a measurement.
{"formula": "Cs2CeTe3O12", "space_group": "R-3m", "property": "spin–orbit splittings at the band edges", "method": {"name": "r²SCAN with spin–orbit coupling", "program": "dft", "known_error": "In our tests on 11 semiconductors with no atom heavier than tellurium, r²SCAN's split-off energies were typically 5% under the measured ones (in Carrier and Wei, arXiv:cond-mat/0403409), while its gaps are usually too narrow, and its spin splittings have had only one test against measurement (Sakano et al., arXiv:1205.3005)."}, "notes": ["The bands, and so the gap, were made self-consistent with spin–orbit coupling, with no atom moved.", "The crystal has an inversion, which with time reversal keeps every level twofold, so no band's spins are split.", "Coordinates of k are in the reciprocal axes of the conventional cell.", "The remaining notes are on the crystal's structure and ground state.", "The gap in r²SCAN is typically 20 to 30% too narrow, by our tests."], "structure": {"cell": {"a": 7.288, "c": 19.26}, "sites": [["Cs", "6c", 0, 0, 0.3808], ["Ce", "3a", 0, 0, 0], ["Te", "9d", 0.5, 0, 0.5], ["O", "18h", 0.1311, 0.8689, 0.1837], ["O", "18h", 0.1387, 0.8613, 0.9292]], "relaxed_in": "r²SCAN", "starting_structure": "a guess, made by putting other elements into another crystal's structure, and relaxing or resizing it with learned potentials"}, "values": {"r²SCAN_gap_without_the_coupling_eV": 2.1, "r²SCAN_gap_with_the_coupling_eV": 2.08, "valence_top_at": "zone-boundary point k = (0, 0.5, 1)", "conduction_bottom_at": "zone-boundary point k = (0, 0, 1.5)", "valence_spin_splitting_meV": 0, "valence_spin_splitting_coefficient_α_eV_Å": 0, "conduction_spin_splitting_meV": 0, "conduction_spin_splitting_coefficient_α_eV_Å": 0}, "ground_state": {"method": "r²SCAN", "program": "dft", "energy_above_hull_meV_per_atom": 0, "magnetic_order": "none"}, "notes_on_the_results": {"notes": ["Without the coupling, neither edge is a threefold level that lies clear of the other bands, so no split-off energy is given."]}, "run_times": {"this_property": ["r²SCAN+SOC single point with band energies (18 atoms, 50 k-points, with a search for the band edges over many further k-points): 11 s on 16 vCPUs (AMD EPYC)."]}}